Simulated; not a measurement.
{"formula": "MoO3", "space_group": "P6_3/m", "property": "lattice thermal conductivity", "of": {"temperature_K": 300}, "method": {"name": "the phonons' Boltzmann equation with three-phonon, four-phonon and isotope scattering, and wave-like tunnelling between branches, on forces from r²SCAN", "program": "The DFT code, phono3py 4.13 and FourPhonon 1.3, with our own scripts for the force constants", "known_error": "In our test of r²SCAN near 300 K on 44 crystals that are bonded in three dimensions, it lay typically 13% above single crystals' measured values and 50% above polycrystals', and one in ten was off by a factor of 2."}, "notes": ["The conductivity is a mean over directions, for the perfect lattice as it is at 0 K, whether or not that survives to this temperature.", "The force constants were fitted to the forces in 58 randomly displaced supercells, with Born charges found by perturbation theory with r²SCAN.", "The strongest bonds set the cubic forces' share, which says little of a loosely held atom.", "The carriers' medians are weighted by the heat that each mode carries, and that of the free path needn't be the product of the other two. These medians follow whichever modes still carry the heat, so more scattering can raise them.", "The carriers' speed along a direction is only its part that way, and the figures that name no direction are of the mean.", "Branches are counted from the lowest at each wavevector.", "The phonons' mesh has 275 wavevectors, and a listed mode's share of the heat is that of all its equivalent wavevectors together. The modes nearest Γ also stand for the longer waves that the mesh misses, so their shares, and those of the lowest frequencies, depend on the mesh. The four-phonon rates are sampled at random, so the lifetime and share of a mode that is scattered mostly that way can be far off.", "Tunnelling between branches is in the conductivity, and is left out of the shares of the heat and of the medians.", "An element's sites are numbered in the order in which the structure lists them.", "Wavevectors q are in the reciprocal axes of the conventional cell.", "The remaining notes are on the crystal's structure and ground state.", "In a wide-gap oxide of Ti, V, Nb, Ta, Mo or W, the gap in r²SCAN is typically 0 to 15% below the measured edge of absorption, by our tests."], "caution": "The crystal's structure or ground state is in some doubt; see the notes after the results.", "structure": {"cell": {"a": 10.745, "c": 3.692}, "sites": [["Mo", "6h", 0.1086, 0.461, 0.25], ["O", "6h", 0.0141, 0.2818, 0.25], ["O", "6h", 0.2153, 0.7155, 0.25], ["O", "6h", 0.5013, 0.422, 0.25]], "relaxed_in": "r²SCAN", "starting_structure": "a calculated one from the Open Quantum Materials Database"}, "values": {"conductivity_W_per_m_K": 4.1, "conductivity_by_axis_W_per_m_K": {"a": 1.7, "b": 1.7, "c": 8.8}, "isotopically_pure_conductivity_W_per_m_K": 4.1, "conductivity_in_100_nm_grains_W_per_m_K": 2.9, "conductivity_by_axis_within_one_100_nm_grain_W_per_m_K": {"a": 0.98, "b": 0.98, "c": 6.8}, "frequency_below_which_heat_is_carried_in_100_nm_grains_cm-1": {"50%": 82, "90%": 555}, "percent_of_heat_by_the_lowest_three_branches_in_100_nm_grains": 33, "lattice_thermal_diffusivity_mm2_per_s": 2.1, "isochoric_heat_capacity_MJ_per_m3_K": 1.95, "heat_carriers": {"median_free_path_nm": 23, "median_speed_km_per_s": 2.7, "median_lifetime_ps": 8.1, "percent_of_heat_capacity_that_carries_half_the_heat": 1.3}, "heat_carriers_along_the_best_direction": {"median_speed_km_per_s": 2.9, "median_lifetime_ps": 4.8, "percent_of_heat_capacity_that_carries_half_the_heat": 1.9}, "heat_carriers_along_the_worst_direction": {"median_speed_km_per_s": 1.8, "median_lifetime_ps": 27, "percent_of_heat_capacity_that_carries_half_the_heat": 0.08}, "frequency_below_which_heat_is_carried_cm-1": {"50%": 61, "90%": 441}, "percent_of_heat_by_frequency_cm-1": {"0 to 100": 67, "100 to 200": 11, "200 to 300": 4, "300 to 400": 7, "400 to 500": 3, "500 to 600": 1, "600 to 700": 4, "over 700": 2}, "percent_of_heat_by_branch": {"1": 14, "2": 22, "3": 6, "4": 18, "5": 3, "6": 3, "7 to 72": 34}, "modes_that_carry_the_most_heat": [{"branch": 4, "at": "q = (1/5, 0, 1/11)", "equivalent_wavevectors": 12, "frequency_cm-1": 62, "speed_km_per_s": 5.8, "lifetime_ps": 13, "percent_of_heat": 9.4}, {"branch": 2, "at": "q = (1/5, 0, 0)", "equivalent_wavevectors": 6, "frequency_cm-1": 19, "speed_km_per_s": 2.5, "lifetime_ps": 140, "percent_of_heat": 8.9}, {"branch": 4, "at": "q = (0, 0, 1/11)", "equivalent_wavevectors": 2, "frequency_cm-1": 58, "speed_km_per_s": 6.5, "lifetime_ps": 18, "percent_of_heat": 3.6}, {"branch": 3, "at": "q = (1/5, 0, 0)", "equivalent_wavevectors": 6, "frequency_cm-1": 25, "speed_km_per_s": 3.3, "lifetime_ps": 27, "percent_of_heat": 3.1}, {"branch": 1, "at": "q = (0, 0, 1/11)", "equivalent_wavevectors": 2, "frequency_cm-1": 22, "speed_km_per_s": 2.7, "lifetime_ps": 79, "percent_of_heat": 2.7}, {"branch": 2, "at": "q = (0, 0, 1/11)", "equivalent_wavevectors": 2, "frequency_cm-1": 22, "speed_km_per_s": 2.7, "lifetime_ps": 79, "percent_of_heat": 2.7}, {"branch": 4, "at": "q = (1/5, 1/5, 1/11)", "equivalent_wavevectors": 12, "frequency_cm-1": 66, "speed_km_per_s": 4.4, "lifetime_ps": 8.0, "percent_of_heat": 2.5}, {"branch": 1, "at": "q = (1/5, 0, 1/11)", "equivalent_wavevectors": 12, "frequency_cm-1": 25, "speed_km_per_s": 2.3, "lifetime_ps": 21, "percent_of_heat": 2.4}], "heat_capacity_weighted_anharmonic_linewidth_percent_of_frequency": 2.2, "cubic_forces_at_classical_thermal_displacements_percent_of_harmonic": 15, "four_phonon_percent_of_heat_carrying_phonons_scattering": 17, "tunnelling_percent_of_conductivity": 6}, "ground_state": {"method": "r²SCAN", "program": "dft", "energy_above_hull_meV_per_atom": 45, "magnetic_order": "none"}, "notes_on_the_results": {"notes": ["The conductivity would be 25% higher without four-phonon scattering, and 2% lower in the relaxation-time approximation.", "Our own correction for the longest sound waves, which phono3py's mesh samples poorly, gives 14% of the conductivity.", "The grains' walls are taken to scatter every phonon. The conductivity in grains includes 0.25 W/(m K) of tunnelling, which was calculated again with the walls' scattering added to the modes' widths. The values by axis within one grain include tunnelling.", "Tunnelling isn't calculated again for the mean values without four-phonon scattering and with one isotope of each element, but is held at 0.24 W/(m K).", "By the fitted force constants, the lowest optical mode at Γ is 45 cm⁻¹, moving the atoms mostly perpendicular to c, with 61% of its kinetic energy on Mo and 39% on O (24% on O1 and 12% on O3); and the lowest mode of the waves that double the cell, at M, is 18 cm⁻¹, moving the atoms mostly perpendicular to c, with 64% of its kinetic energy on Mo and 36% on O (15% on O1 and 11% on O2). Under 40 cm⁻¹ the fit can be off by tens of cm⁻¹, and can hide a weak instability. A mode can be low because its atoms are heavy, so these shares needn't show which atom is held most loosely.", "A separate calculation of its harmonic spectrum, by frozen waves, found no imaginary mode at its own wavevectors.", "The remaining notes are on the crystal's structure and ground state.", "The crystal lies 45 meV per atom above another structure of this formula, one from the Materials Project in space group P2_1/c.", "Another structure of this formula, a measured one (COD 9014987) in space group Pnma, lies 17 meV per atom below the crystal."]}, "run_times": {"this_property": ["Drawing of randomly displaced supercells: 2 s on 4 vCPUs (AMD EPYC).", "r²SCAN single point, 62 runs: from 9 s (72 atoms, 4 k-points) to 38 s (120 atoms, 2×2×2 k-mesh) on 16 vCPUs (AMD EPYC), summing to 18 min.", "r²SCAN DFPT permittivity and Born charges with their ground state (24 atoms, 54 k-points, further k-points of its own for the field's response): 18 s on 16 vCPUs (AMD EPYC).", "phono3py and FourPhonon, phonon Boltzmann transport with three-phonon scattering and randomly sampled four-phonon processes, after a fit of force constants to given forces (24 atoms, 275 three-phonon q-points): 5.2 min on 16 vCPUs (AMD EPYC).", "Together these used 6.4 vCPU-hours."]}}